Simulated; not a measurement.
{"formula": "Ba2RhPt", "space_group": "R3m", "property": "phonon-limited electrical resistivity", "method": {"name": "An attempt at harmonic phonons and their coupling to the electrons by linear response in r²SCAN, without spin–orbit coupling, and then at the Boltzmann equation, whose result our own script scales to the converged plasma energy", "program": "dft", "known_error": "In our tests it gave 0.35 to 1.6 times the measured resistivities of 37 compounds, and typically 0.85 times."}, "notes": ["The DFT code relaxed the crystal again in r²SCAN, where its volume is 5.4% larger and its cell's proportions change by 4%. Linear response gave its harmonic phonons and their coupling to the electrons, on a mesh that stands for a supercell 16 Å wide. The electrons' smearing of 0.4 eV, with which the phonons were calculated, can hide a weak charge-density wave. For the sums over the Fermi surface, the phonons and their coupling were interpolated onto a much denser mesh.", "Spin–orbit coupling is left out, which may matter with Pt.", "The second relaxation and the linear response have no dispersion forces.", "The remaining notes are on the crystal's structure and ground state.", "r²SCAN+rVV10 can give a metal moments that are too large, or that the real one lacks, and can choose the wrong order."], "caution": "Some of these results are doubtful; see the notes after them.", "structure": {"cell": {"a": 4.457, "c": 25.316}, "sites": [["Ba", "3a", 0, 0, 0], ["Ba", "3a", 0, 0, 0.1595], ["Rh", "3a", 0, 0, 0.413], ["Pt", "3a", 0, 0, 0.7465]], "relaxed_in": "r²SCAN+rVV10", "starting_structure": "a calculated one from the Alexandria database"}, "values": {"resistivity_300K_microohm_cm": null}, "ground_state": {"method": "r²SCAN+rVV10", "program": "dft", "energy_above_hull_meV_per_atom": 22, "magnetic_order": "ferromagnetic", "kind_of_order_is_decided_in_this_method": false}, "notes_on_the_results": {"notes": ["No value is given. The ground state has moments, which a run in PBEsol didn't keep, and this calculation is of the crystal without them.", "The run's numbers follow all the same. They may be far off.", "By the Boltzmann equation, phonons give a perfect crystal 18.5 μΩ cm at 300 K, as the inverse of its mean conductivity. It is 15.3 in the plane of a and b, and 32.0 along c.", "Carriers, in r²SCAN: a plasma energy of 2.13 eV, 0.50 states per eV per atom at the Fermi level, and a root mean square speed of 0.37 × 10⁶ m/s. The plasma energy is a root mean square over directions. It is 2.30 in the plane of a and b, and 1.74 along c.", "Scattering: λ = 0.08, and λ_tr = 0.07 with each collision counted by how much it turns the current. Half of λ_tr comes from phonons under 9.1 meV. The lifetime, by Drude's formula, is 58.3 fs.", "In μΩ cm, the resistivity is 1207 λ_tr over the square of the plasma energy in eV, times 0.99 for how fully 300 K excites the phonons, and times 0.98 for the rest: the current favours the states that scatter least, and the bands change within kT of the Fermi level. With only the temperature and the phonons' excitation changed, as in Ziman's formula, it rises by 0.343% per K at 300 K, and falls to 3.95 μΩ cm at 77 K, where that formula errs high. Half of the resistivity at 77 K comes from phonons under 8.8 meV.", "The mean free path, weighted by the current, is 27.1 nm. A square wire 8 nm wide along the best of three directions at right angles would have 48.5 μΩ cm, if its walls scatter every electron diffusely. Wires in other directions may differ: in our two tests on cubic metals, they gave up to 7% more in NiAl, and about twice as much in ReO₃.", "By Drude's formula, the resistivity is scaled from the plasma energy on the Fermi surface's mesh to the converged one. The mean free path isn't scaled, and its change with the mesh isn't given. With an eighth of the points on the mesh for the Fermi surface, the resistivity comes out 2% higher, and changes by up to 2% along single directions, and the wire's differs by under 1%. The full mesh's density of states is within 3% of the converged one. There were 2 runs, in which the phonons' mesh, the k-points and the Fermi surface's mesh stood for supercells of the following widths. At 14, 27 and 82 Å, the softest phonons depended much on their interpolation, and λ was 0.084. The run at 16, 31 and 94 Å gave this result. At q = (0, 0, 1.5) and q = (0.5, 0, 0.5) in the reciprocal axes of the cell that is given, where a distortion would double the primitive cell, the phonons are merely interpolated, so an instability there could be missed. Plainly interpolated, some phonons would be imaginary, and only their correction on a finer mesh of k-points makes them real, so λ is rougher than usual.", "The remaining notes are on the crystal's structure and ground state.", "The crystal's relaxation began in space group Cm with 4 atoms in the primitive cell, and ended within 0.03 Å of the higher symmetry of space group R3m.", "The magnetic order is undecided, since no order with opposed spins was tried."]}, "run_times": {"this_property": ["r²SCAN single point (4 atoms, 64 k-points): 3 s on 4 vCPUs (AMD EPYC).", "r²SCAN relaxation (4 atoms, 338 k-points, 5 steps): 24 s on 4 vCPUs (Intel Xeon).", "r²SCAN relaxation (4 atoms, 1,350 k-points, 2 steps): 19 s on 16 vCPUs (Intel Xeon).", "r²SCAN DFPT electron–phonon coupling with its ground state, Boltzmann resistivity and Eliashberg equations (4 atoms, 128 k-points, 16-point q-mesh, 3,456-point fine k- and q-mesh): 7.4 min on 16 vCPUs (Intel Xeon).", "r²SCAN DFPT electron–phonon coupling with its ground state, Boltzmann resistivity and Eliashberg equations (4 atoms, 200 k-points, 25-point q-mesh, 5,400-point fine k- and q-mesh): 28 min on 60 vCPUs (Intel Xeon).", "Together these used 30 vCPU-hours."]}}